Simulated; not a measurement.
{"formula": "Ba3Sr5Ti8O24", "space_group": "P4/mmm", "property": "relaxed structure and formation energy", "method": {"name": "r²SCAN", "program": "dft", "known_error": "On oxides and halides in our tests, it missed measured formation enthalpies by 0.07 eV per atom and volumes by 1% on average. Its competing phases and elements may have used any of our builds. Put on one zero, their energies agreed within 0.13 meV per atom in nine of ten, but about one magnetic run in fifty ended in another state."}, "notes": ["A learned potential took the relaxation's first steps, and DFT finished it. No distortion of lower symmetry was looked for, except any that an order of spins or orbitals brings, so the crystal may be unstable against one.", "The hull is built from a list of measured and predicted phases of these elements, in the same method. Most of those were relaxed by a learned potential and then loosely by DFT, which in a few left the potential's cell as it was.", "In our tests the cohesive energies of 22 transition metals missed by 0.4 eV per atom on average, and a compound carries its elements' errors in proportion.", "A label such as Ba1 counts that element's sites, in the structure's order.", "The formation energy is relative to bcc Ba, fcc Sr (ferromagnetic in r²SCAN, unlike the real metal; the moments lower that metal by about 8 meV per Sr atom), ω-Ti (lower in r²SCAN than its usual form) and O₂ molecules.", "Our list of phases has no other structure of this formula, so none was compared.", "The relaxed crystal is itself among the listed phases, one from the Materials Project.", "The gap in r²SCAN is typically 20 to 30% too narrow, by our tests."], "caution": "Some of these results are doubtful; see the notes after them.", "values": {"formation_energy_eV_per_atom": -3.432, "energy_above_hull_meV_per_atom": 5, "cohesive_energy_eV_per_atom": 6.45, "band_gap_eV": 2.22, "density_g_per_cm3": 5.49, "volume_Å3_per_atom": 12.23, "magnetic_order": "none", "dimensions_of_bonding": 3, "is_polar": false, "nearest_neighbours_Å": {"Ti–O": 1.94, "Sr–O": 2.74, "Ba–O": 2.79}, "neighbours": {"Ba1 and Ba2": "12 O at 2.79 to 2.83 Å [BaO₁₂ cuboctahedron]", "Sr1, Sr2 and Sr4": "12 O at 2.74 to 2.80 Å [SrO₁₂ cuboctahedron]", "Sr3": "12 O (8 at 2.74 and 4 at 2.77 Å) [SrO₁₂ cuboctahedron]", "Ti": "6 O at 1.94 to 2.00 Å [TiO₆ octahedron]", "O1": "2 Ti at 2.00 Å (179° apart), 1 Sr at 2.75 Å and 3 Ba (2 at 2.79 and 1 at 2.82 Å)", "O2": "2 Ti at 1.94 Å (180° apart) and 4 Sr (1 at 2.77, 2 at 2.79 and 1 at 2.80 Å)", "O3": "2 Ti at 1.98 Å (178° apart), 2 Sr at 2.74 and 2.75 Å and 2 Ba at 2.82 and 2.83 Å", "O4": "2 Ti at 1.96 Å (179° apart), 3 Sr (1 at 2.74, 1 at 2.77 and 1 at 2.80 Å) and 1 Ba at 2.83 Å"}, "shortest_distances_of_other_pairs_Å": {"Sr–Ti": 3.38, "Ba–Ti": 3.43, "Ti–Ti": 3.88, "Ba–Sr": 3.94, "Sr–Sr": 3.94, "Ba–Ba": 3.94}, "lowest_mixture_of_other_formulas": [{"formula": "SrTiO3", "space_group": "I4/mcm", "share_of_atoms": 0.625, "formation_energy_eV_per_atom": -3.454, "structure_is_from": "the Materials Project"}, {"formula": "BaTiO3", "space_group": "R3m", "share_of_atoms": 0.375, "formation_energy_eV_per_atom": -3.408, "structure_is_from": "the Materials Project"}], "energy_above_that_mixture_meV_per_atom": 5}, "structure": {"cell": {"a": 7.88, "c": 7.879}, "sites": [["Ba", "1a", 0, 0, 0], ["Ba", "2f", 0, 0.5, 0], ["Sr", "1b", 0, 0, 0.5], ["Sr", "1c", 0.5, 0.5, 0], ["Sr", "1d", 0.5, 0.5, 0.5], ["Sr", "2e", 0, 0.5, 0.5], ["Ti", "8r", 0.2513, 0.2513, 0.2538], ["O", "4j", 0.2534, 0.2534, 0], ["O", "4k", 0.2515, 0.2515, 0.5], ["O", "8s", 0.251, 0, 0.2575], ["O", "8t", 0.2528, 0.5, 0.2554]], "relaxed_in": "r²SCAN", "before_relaxation": {"source": "a calculated one from the Materials Project", "space_group": "P4/mmm", "cell": {"a": 7.958, "c": 7.956}, "sites": [["Ba", "1a", 0, 0, 0], ["Ba", "2f", 0, 0.5, 0], ["Sr", "1b", 0, 0, 0.5], ["Sr", "1c", 0.5, 0.5, 0], ["Sr", "1d", 0.5, 0.5, 0.5], ["Sr", "2e", 0, 0.5, 0.5], ["Ti", "8r", 0.2514, 0.2514, 0.254], ["O", "4j", 0.2536, 0.2536, 0], ["O", "4k", 0.2513, 0.2513, 0.5], ["O", "8s", 0.2511, 0, 0.258], ["O", "8t", 0.2532, 0.5, 0.2557]]}}, "notes_on_the_results": {"notes": ["Through its 12 O, Ba1 shares faces with 4 Ba, 2 Sr and 8 Ti, and corners with 12 Sr. Through its 12 O, Ba2 shares faces with 2 Ba, 4 Sr and 8 Ti, and corners with 4 Ba and 8 Sr. Through its 12 O, each Sr shares faces with 0 to 4 Ba, 2 to 6 Sr and 8 Ti, and corners with 4 to 8 Ba and 4 to 8 Sr. Through its 6 O, Ti shares faces with 3 Ba and 5 Sr, and corners with 6 Ti (Ti–O–Ti 178 to 180°).", "No moments survive from a start with parallel spins.", "Whether the band gap is direct is left open, since the calculated cell is nearly 4 copies of a smaller one, whose bands it folds together."]}, "run_times": {"relaxation_and_ground_state": ["The learned potential PET-MAD, first guess at the structure, which DFT may not use (40 atoms): 17 s on 4 vCPUs (AMD EPYC).", "r²SCAN single point, 2 runs (40 atoms): 26 s (3×3×3 k-mesh, spin-polarised) and 87 s (5×5×5 k-mesh) on 4 vCPUs.", "r²SCAN relaxation (40 atoms, 3×3×3 k-mesh, 4 steps): 19 s on 4 vCPUs (Intel Xeon 6975P-C).", "r²SCAN single point with band energies (40 atoms, 3×3×3 k-mesh, bands at 37 k-points): 16 s on 16 vCPUs (AMD EPYC).", "r²SCAN single point with band energies (40 atoms, 3×3×3 k-mesh, bands at 4 k-points): 23 s on 4 vCPUs (AMD EPYC).", "Together these used 16 vCPU-minutes."]}}